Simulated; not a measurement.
{"formula": "VMnRh6", "space_group": "P4/mmm", "property": "Bader charges", "method": {"name": "r²SCAN, with Bader's analysis of the density", "program": "our DFT code", "known_error": "In our tests on over 100 crystals, our DFT code's and VASP's mean charges of an element differed by 0.01 e in the median, and by about 0.3 e at most, in perchlorates, where our DFT code's match a calculation with all the electrons."}, "notes": ["A Bader charge is not an oxidation state: in a salt it's usually smaller, and in an alloy it also counts how the atoms share the space.", "Our own script averages the atoms' charges, and gives any maximum of the density on a bond between two like atoms of a non-metal or metalloid to those atoms.", "Electrons between the atoms, as in an electride, count as an atom's unless the density has a maximum there.", "The remaining notes are on the crystal's structure and ground state.", "r²SCAN can give a metal moments that are too large, or that the real one lacks, and can choose the wrong order."], "caution": "The crystal's structure or ground state is in some doubt; see the notes after the results.", "values": {"mean_charges_e": {"V": 1.31, "Mn": 0.9, "Rh": -0.37}, "mean_basin_volumes_Å3": {"V": 8.9, "Mn": 10.0, "Rh": 15.0}}, "structure": {"cell": {"a": 3.787, "c": 7.579}, "sites": [["V", "1a", 0, 0, 0], ["Mn", "1b", 0, 0, 0.5], ["Rh", "1c", 0.5, 0.5, 0], ["Rh", "1d", 0.5, 0.5, 0.5], ["Rh", "4i", 0, 0.5, 0.2433]], "relaxed_in": "r²SCAN", "starting_structure": "a calculated one from the Alexandria database"}, "ground_state": {"method": "r²SCAN", "program": "our DFT code", "energy_above_hull_meV_per_atom": 0, "magnetic_order": "antiferromagnetic", "kind_of_order_is_decided_in_this_method": false}, "notes_on_the_results": {"notes": ["The remaining notes are on the crystal's structure and ground state.", "The magnetic order is undecided, since the lowest states are too close to rank with confidence."]}, "run_times": {"this_property": ["Our DFT code, r²SCAN single point with Bader charges (16 atoms, 392 k-points, spin-polarised): 39 s on 16 vCPUs (AMD EPYC)."]}}